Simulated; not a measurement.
{"formula": "K2GaTiCl6", "space_group": "P-1", "property": "effective masses", "method": {"name": "r²SCAN+U+rVV10 without spin–orbit coupling or phonons, as the bare bands' conductivity masses, averaged over each edge's carriers at 300 K", "program": "The DFT code and BoltzTraP2 26.3.1"}, "notes": ["A carrier's mass is the harmonic mean over directions.", "The distance to the next band is the least at one k-point, among the states within 0.1 eV of the edge.", "The moments are held in their order, which a real crystal may have lost at 300 K. Another order, even of nearly the same energy, can halve or double a heavy mass.", "Values are capped at 50 mₑ. A heavier mass is only rough, and the interpolation's noise can make it far too light.", "These masses can depend strongly on the U, and with the same U two codes differed by a quarter in one of our tests. Real carriers in such a crystal may hop as small polarons, which are left out.", "The remaining notes are on the crystal's structure and ground state.", "In our tests on five chlorides and bromides, the gap in r²SCAN with a U was up to 1.5 eV too narrow.", "r²SCAN+U+rVV10 can choose the wrong magnetic order, or give one to a crystal that really has none.", "A U can give moments to a compound with one d electron that really has none, as it does the metal SrVO₃, and VO₂, whose ions really pair.", "With a U, an order of the d orbitals can distort a crystal far more than it really does."], "caution": "Some of these results are doubtful; see the notes after them.", "structure": {"cell": {"a": 6.867, "b": 7.079, "c": 7.376, "alpha": 62.87, "beta": 62.95, "gamma": 63.49}, "sites": [["K", "2i", 0.2594, 0.2284, 0.2679], ["Ga", "1a", 0, 0, 0], ["Ti", "1h", 0.5, 0.5, 0.5], ["Cl", "2i", 0.1774, 0.3585, 0.6722], ["Cl", "2i", 0.2721, 0.7951, 0.6697], ["Cl", "2i", 0.3685, 0.7489, 0.1868]], "relaxed_in": "r²SCAN+U+rVV10 (U = 1.4 eV on Ti)", "starting_structure": "a calculated one from the Alexandria database"}, "values": {"electron_mass_mₑ": 11, "electron_masses_by_direction_mₑ": {"at 6° from [01−1]": 5.2, "at 7° from [011]": 14, "at 6° from the normal to the bc plane": "over 50"}, "electron_density_of_states_mass_mₑ": 7.8, "effective_density_of_conduction_states_at_300_K_per_cm3": 5.5e+20, "distance_to_the_next_conduction_band_of_its_spin_eV": 0.0, "hole_mass_mₑ": 14, "hole_masses_by_direction_mₑ": {"along c": 4.8, "at 3° from [1−10]": "over 50", "at 6° from [11−1]": "over 50"}, "hole_density_of_states_mass_mₑ": 10, "effective_density_of_valence_states_at_300_K_per_cm3": 8.1e+20, "distance_to_the_next_valence_band_of_its_spin_eV": 0.27}, "ground_state": {"method": "r²SCAN+U+rVV10", "program": "dft", "energy_above_hull_meV_per_atom": 70, "magnetic_order": "antiferromagnetic", "kind_of_order_is_decided_in_this_method": false}, "notes_on_the_results": {"notes": ["Electrons: 5.18 mₑ at 6° from [01−1], 13.5 at 7° from [011] and 69 at 6° from the normal to the bc plane, with a harmonic mean of 10.7. Their density-of-states mass, with all bands and valleys, is 7.83 mₑ. At the edge's own wavevector, the next band of its spin lies 0.10 eV higher. Among the states within 0.1 eV of the edge, that vertical distance falls to zero.", "Holes: 4.78 mₑ along c, 94 at 3° from [1−10] and 460 at 6° from [11−1], with a harmonic mean of 13.5. Their density-of-states mass, with all bands and valleys, is 10.1 mₑ. At the edge's own wavevector, the next band of its spin lies 0.65 eV lower. Among the states within 0.1 eV of the edge, that vertical distance falls to about 0.27 eV.", "The magnetic cell is twice as large as the crystal's primitive cell. That folds the bands, so the next band can be the same one, brought from another wavevector.", "The remaining notes are on the crystal's structure and ground state.", "The crystal's relaxation began in space group R-3 with 10 atoms in the primitive cell, and didn't keep that symmetry.", "The magnetic order is undecided, since the lowest states are too close to rank with confidence.", "The gap depends on the order: in r²SCAN+U+rVV10 and on the same k-points, another state, with a net moment of 1.0 μB per formula unit, has a gap that is 0.13 eV narrower."], "on_the_method": {"known_error": "We have no test on magnets or on bands as narrow as its electrons' and holes', whose masses depend strongly on the functional and the U, and whose real carriers often hop as small polarons."}}, "run_times": {"this_property": ["r²SCAN+U+rVV10 single point with band energies, 4 runs (20 atoms, 72 k-points, spin-polarised): from 53 s (bands at 56 k-points) to 2.0 min (bands at 320 k-points) on 16 vCPUs (Intel Xeon), summing to 5.8 min.", "BoltzTraP2, band interpolation and Boltzmann transport (20 atoms, 8 bands, 320 irreducible k-points): 2 s on 4 vCPUs (AMD EPYC).", "Together these used 92 vCPU-minutes."]}}